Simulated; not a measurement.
{"formula": "La4Zn3", "space_group": "R-3m", "property": "orbital make-up of the electronic states", "method": {"name": "r²SCAN, with Löwdin's projections of the states", "program": "our DFT code", "known_error": "In our tests on 61 crystals, our DFT code and VASP agreed within 0.05 eV on a centre and 1 point on a share nine times in ten, but another choice of orbitals often changes a share by 10 to 60% of itself, and typically moves a centre by 0.1 eV, or by 0.3 for an early metal's d and 0.7 for a metal's p."}, "notes": ["Our DFT code projects the states on free atoms' orbitals, made orthogonal by Löwdin's method, and our own script averages over energy, so counts and shares are approximate.", "A shell's centre is the mean energy of the middle 80% of its filled states, over all its element's atoms, and its marks are the means around their 10% and 90% points. Its count includes its share of the bonds, so a formally empty shell has one too.", "In our tests against measurement (in arXiv:1505.05245 and arXiv:2007.11150), r²SCAN put the d states of Zn and Cd 1.6 to 3.2 eV too high.", "Energies are from the Fermi level, and states are counted down to −12 eV, or −17 for La 5d and Zn 3d. A shell may have gaps between its marks, so its centre is a mean and needn't be a level. Weight in a distant band can pull a mark far out, and the centre too.", "Densities of states are of both spins, and are converged to about 5%, except beside narrow peaks and in dips. Those at the Fermi level are averaged over about 0.1 eV, so beside a steep edge they take in its tail.", "The rest of the states lies in shells that aren't named, such as most elements' outer s, or in no orbital, as between the atoms. Most metals' empty p shells aren't projected on, so their neighbours' counts and shares take in part of that weight.", "The d shell of La is wide enough to take in part of the neighbours' states, so its weight in the filled states and at the Fermi level can be too high.", "The f shell of La is empty in the free atom, so its count is mixed in from other states, and its weight in the filled states and at the Fermi level depends much on the projection."], "values": {"filled_shells": {"La 5d": {"electrons_per_atom": 2.6, "centre_eV": -1.27, "lower_mark_eV": -4.1, "upper_mark_eV": -0.1}, "La 4f": {"electrons_per_atom": 0.1, "centre_eV": -0.77, "lower_mark_eV": -3.6, "upper_mark_eV": -0.1}, "Zn 3d": {"electrons_per_atom": 9.9, "centre_eV": -7.08, "lower_mark_eV": -7.2, "upper_mark_eV": -7.0}}, "states_at_the_fermi_level_per_eV_per_atom": 1.17, "mean_states_per_eV_per_atom_in_ranges_from_the_fermi_level": {"−1.5 to 0 eV": 0.93, "−0.3 to 0 eV": 1.25, "0 to 0.3 eV": 1.04, "0 to 1.5 eV": 1.13}, "shares_at_the_fermi_level_percent": {"La 5d": 78, "La 4f": 6, "Zn 3d": 1, "the rest": 15}, "states_at_the_fermi_level_per_eV_per_atom_of_its_element": {"La 5d": 1.6, "La 4f": 0.13, "Zn 3d": 0.023}}, "structure": {"cell": {"a": 5.259, "c": 25.366}, "sites": [["La", "6c", 0, 0, 0.1278], ["La", "6c", 0, 0, 0.3797], ["Zn", "3a", 0, 0, 0], ["Zn", "6c", 0, 0, 0.2531]], "relaxed_in": "r²SCAN", "starting_structure": "a calculated one from the Alexandria database"}, "ground_state": {"method": "r²SCAN", "program": "our DFT code", "energy_above_hull_meV_per_atom": 75, "magnetic_order": "none"}, "notes_on_the_results": {"notes": ["Within 1.5 eV of the Fermi level the density of states, per eV and atom and averaged over about 0.1 eV, is highest (2.13) at +1.35 eV. Within 1.5 eV of the Fermi level it is lowest (0.43) at −1.35 eV."]}, "run_times": {"this_property": ["Our DFT code, r²SCAN single point with density of states (7 atoms, 8×8×8 k-mesh, 15×15×15 k-mesh for the density of states): 23 s on 16 vCPUs (AMD EPYC)."]}}